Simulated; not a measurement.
{"formula": "MgRu2Ge", "space_group": "Cmcm", "property": "band gap", "method": {"name": "HSE06, without phonons or spin–orbit coupling", "program": "dft", "known_error": "In our tests HSE06 closed several narrow gaps, of up to 0.3 eV, and an optical one of 0.75 eV. A zero can also be false where the real crystal has a lower symmetry."}, "values": {"band_gap_eV": 0.0}, "structure": {"cell": {"a": 3.011, "b": 10.665, "c": 7.353}, "sites": [["Mg", "4c", 0, 0.0258, 0.25], ["Ru", "8f", 0, 0.3644, 0.0225], ["Ge", "4c", 0, 0.7648, 0.25]], "relaxed_in": "r²SCAN", "starting_structure": "a calculated one from the Alexandria database"}, "ground_state": {"method": "r²SCAN", "program": "dft", "energy_above_hull_meV_per_atom": 111, "band_gap_eV": 0.0, "magnetic_order": "none"}, "run_times": {"this_property": ["HSE06 single point with band energies (8 atoms, 144 k-points, bands at 11 k-points): 22 s on 16 vCPUs (AMD EPYC)."]}}